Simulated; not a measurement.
{"formula": "Cu2GaAlO4", "space_group": "P-3m1", "property": "self-trapping of a carrier as a small polaron", "of": {"carrier": "electron"}, "method": {"name": "r²SCAN supercell at one k-point, searched from several distortions in PBEsol, with the carrier's self-interaction avoided by taking its energy from an orbital of the distorted, neutral cell and its forces from a run with a twentieth of it", "program": "VASP 6.6.1, with our DFT code for the permittivities", "known_error": "In 34 cases in oxides and halides, of which only three were free holes, it agreed with measurement on whether a carrier traps itself."}, "notes": ["A starting distortion around a single atom was calculated for Cu and Ga, and for no other element.", "Only a few of the crystal's bonds and sites were distorted, so a trap elsewhere isn't ruled out.", "The remaining notes are on the crystal's structure and ground state.", "r²SCAN binds monovalent Cu in oxides too weakly against divalent Cu and the metal, by about 0.1 eV for each Cu atom in our test against measurement. So it makes Cu₂O unstable against CuO and Cu, though the real one is stable.", "r²SCAN puts Cu's and Ag's filled d levels too high, so such a compound's gap is typically 0.8 to 1.5 eV too narrow, and can close."], "values": {"trapping_energy_eV": 0.0}, "structure": {"cell": {"a": 2.905, "c": 11.375}, "sites": [["Cu", "2d", "1/3", "2/3", 0.2534], ["Ga", "1a", 0, 0, 0], ["Al", "1b", 0, 0, 0.5], ["O", "2d", "1/3", "2/3", 0.0905], ["O", "2d", "1/3", "2/3", 0.4167]], "relaxed_in": "r²SCAN", "starting_structure": "a calculated one from the Open Quantum Materials Database"}, "ground_state": {"method": "r²SCAN", "program": "our DFT code", "energy_above_hull_meV_per_atom": 10, "magnetic_order": "none"}, "notes_on_the_results": {"notes": ["The supercell has 96 atoms, and its images lie 10.1 Å apart. In that cell, at one mean-value k-point, away from Γ, VASP relaxed three starting distortions with PBEsol, in which none bound the electron, and then the likeliest of them with r²SCAN. In r²SCAN, at that k-point, the undistorted cell's lowest empty orbital is 51% on Cu, 34% on O and 14% on Ga, counting only what lies within spheres about the atoms, which would miss much of it if it is s-like.", "No self-trapped electron was found. From the likeliest starting structure it spread too far to count as localised in both functionals, even when the forces that it exerts on the atoms were artificially increased. So the trapping energy is given as 0. A large polaron, wider than the cell, isn't ruled out."]}, "run_times": {"this_property": ["Our DFT code, r²SCAN single point (8 atoms, 128 k-points): 5 s on 4 vCPUs (AMD EPYC).", "Our DFT code, r²SCAN DFPT Γ-point phonons, permittivity and Born charges with their ground state (8 atoms, 225 k-points, further k-points of its own for the field's response): 20 s on 16 vCPUs (AMD EPYC).", "pydefect, finite-size charge corrections: 4 s on 4 vCPUs (AMD EPYC)."]}}